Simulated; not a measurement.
{"formula": "Cr3Rh3Ir2", "space_group": "Immm", "property": "electric field gradients and quadrupole couplings", "method": {"name": "r²SCAN", "program": "dft", "known_error": "These runs use the DFT code's usual PAW data, as the ground state did."}, "notes": ["The gradients are for atoms at rest. Vzz is the tensor's principal value of largest size. A coupling is the size of eQVzz/h, for the isotope's tabulated quadrupole moment Q (Stone, IAEA, INDC(NDS)-0833, 2021). A site's number counts its element's sites in the structure's order.", "Spin–orbit coupling is left out, which can move the gradients at and beside Ir. In our tests it moved some heavy elements' by next to nothing, and Bi's in Bi₂Se₃ by over half.", "The gradients are those of the magnetic state, whose order, uneven filling of the orbitals or slight distortion can give a site a gradient or an asymmetry that the structure's symmetry forbids. Where it makes a site's atoms differ, the largest is given. An NQR line leaves out the hyperfine field of that order, which would split it.", "The remaining notes are on the crystal's structure and ground state.", "r²SCAN puts the magnetic metals Cr, Fe and Co too low in energy beside many of their compounds, so one that has been made can seem unstable, most of all where that element is among its competing phases.", "r²SCAN can give a metal moments that are too large, or that the real one lacks, and can choose the wrong order.", "r²SCAN's large moments on Cr made several metals' volumes over 5% too large in our tests."], "structure": {"cell": {"a": 3.759, "b": 3.819, "c": 15.276}, "sites": [["Cr", "2a", 0, 0, 0], ["Cr", "4j", 0.5, 0, 0.3732], ["Rh", "2c", 0.5, 0.5, 0], ["Rh", "4j", 0.5, 0, 0.125], ["Ir", "4i", 0, 0, 0.2515]], "relaxed_in": "r²SCAN", "starting_structure": "a calculated one from the Alexandria database"}, "values": {"sites": {"Cr1": {"Vzz_1e21_V_per_m2": -0.78, "asymmetry": 0.05, "isotope": "53Cr", "quadrupole_coupling_size_MHz": 2.84, "highest_NQR_line_MHz": 1.42}, "Cr2": {"Vzz_1e21_V_per_m2": 0.57, "asymmetry": 0.15, "isotope": "53Cr", "quadrupole_coupling_size_MHz": 2.08, "highest_NQR_line_MHz": 1.04}, "Rh1": {"Vzz_1e21_V_per_m2": 2.6, "asymmetry": 0.11}, "Rh2": {"Vzz_1e21_V_per_m2": -2.13, "asymmetry": 0.57}, "Ir": {"Vzz_1e21_V_per_m2": 11.4, "asymmetry": 0.04, "Vzz_axis": "along c", "isotope": "191Ir", "quadrupole_coupling_size_MHz": 224, "highest_NQR_line_MHz": 112}}}, "ground_state": {"method": "r²SCAN", "program": "dft", "energy_above_hull_meV_per_atom": 46, "magnetic_order": "ferrimagnetic"}, "notes_on_the_results": {"notes": ["By Löwdin's projections in the DFT code, Ir's d orbitals hold 7.90 electrons, and dxy + dx²−y² − (dxz + dyz)/2 − dz² is −0.05, with z along the axis of Vzz. These counts move charge from anions to cations, so they compare only between sites with like neighbours, and to about 0.03 electron. A positive imbalance makes Vzz more positive, but uneven p orbitals, which aren't counted, often outweigh it.", "The gradient at Ir is less sure than the known error says.", "At Cr1, Cr2, Rh1 and Rh2, a coarser mesh of k-points may change the gradient by up to a quarter, or by 0.04 × 10²¹ V/m² where it is small."]}, "run_times": {"this_property": ["r²SCAN single point with electric field gradients (8 atoms, 3,888 k-points, spin-polarised): 73 s on 16 vCPUs (Intel Xeon).", "r²SCAN single point with electric field gradients on a coarser k-mesh as a check (8 atoms, 1,728 k-points, spin-polarised): 59 s on 16 vCPUs (Intel Xeon).", "r²SCAN single point (8 atoms, 800 k-points, spin-polarised): 90 s on 16 vCPUs (Intel Xeon).", "Together these used 59 vCPU-minutes."]}}